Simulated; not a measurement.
{"formula": "InMo6Se8", "space_group": "R-3", "property": "optical response and colour of a metal", "method": {"name": "r²SCAN", "program": "dft", "known_error": "In our tests on 21 metals, its reflectance near 633 nm missed the measured one by 4 percentage points in the median, but by 19 to 28 in copper, TiN and AuAl₂, and in an earlier test by 38 in VN."}, "notes": ["The spectrum is that of independent particles, without local fields or spin–orbit coupling. The free electrons' damping isn't calculated, but taken as 0.1 eV. The transitions between bands are smeared by 0.1 eV, and their lifetimes, which would smooth peaks and dips, are left out.", "A reflectance is a flat surface's at normal incidence, and the colour is that of its mirror reflection in daylight. They and ε are means over polarisations. The film is free-standing and has that mean ε, and the sunlight is AM1.5G. The sphere is far smaller than the wavelength, and a value for a range is a mean over photon energy.", "The lowest plasmon is taken as the first energy at which ε₁ rises through zero with an ε₂ under 2, or under 5 if that zero is sharp. The strongest peak of energy loss can lie far higher. Over 8 eV ε₁ often grazes zero, so the plasmon can be many eV wide, and another zero could have counted. Its energy hasn't been tested against measurement."], "values": {"unscreened_plasma_energy_of_free_electrons_eV": 1.43, "least_unscreened_plasma_energy_over_polarisations_eV": 1.38, "polarisation_of_plasmon_and_onset": "along c", "lowest_plasmon_eV": 21.56, "interband_onset_eV": null, "reflectance_percent": {"450 nm": 41, "550 nm": 41, "633 nm": 42, "650 nm": 42}, "permittivity_at_633_nm": {"ε1": 16, "ε2": 10}, "interband_ε2": {"0.5 eV": 25, "0.75 eV": 14, "1 eV": 6.3, "1.25 eV": 4.6, "1.5 eV": 3.9, "2 eV": 11, "3 eV": 14, "5 eV": 12}, "colour_CIELAB": {"L*": 70, "a*": 2, "b*": 0, "C*": 2}, "sunlight_absorbed_by_an_opaque_piece_percent": 61, "daylight_through_a_10_nm_film_percent": 32, "width_of_hyperbolic_range_eV": 0.0, "absorption_of_a_small_sphere_in_water_um2_per_um3": {"400 to 700 nm": 7.2, "700 to 1350 nm": 3.4}, "mean_interband_ε2_from_800_to_2500_nm": 9.1}, "structure": {"cell": {"a": 9.661, "c": 12.086}, "sites": [["In", "3a", 0, 0, 0], ["Mo", "18f", 0.0122, 0.1648, 0.4084], ["Se", "6c", 0, 0, 0.2437], ["Se", "18f", 0.0078, 0.3705, 0.2506]], "relaxed_in": "r²SCAN", "starting_structure": "a calculated one from the Materials Project"}, "ground_state": {"method": "r²SCAN", "program": "dft", "energy_above_hull_meV_per_atom": 32, "magnetic_order": "none"}, "notes_on_the_results": {"notes": ["The free electrons' plasma energy is 1.43 eV (1.4 across c and 1.5 along c). The plasmon is given for light polarised along c, where the crystal conducts best. That polarisation's ε₁ first rises through zero at 0.55 eV, but with an ε₂ of 16 that is too damped to count as a plasmon. The lowest zero that is sharp, or has little loss, is the plasmon at 21.56 eV.", "Up to 8 eV, the mean ε₂ of the transitions between bands has a local peak of 18 at 3.6 eV. For light polarised along c, the ε₂ of the transitions between bands is already over 1 at 0.3 eV, the lowest energy that is looked at, so no onset is given. A clear window, in which it stays under 1 just above the plasmon, is looked for only where the plasmon lies under 5 eV.", "At 633 nm, depending on the polarisation, it reflects 41% across c and 43% along c, a contrast of 3 points by the unrounded values.", "Between 0.5 and 5 eV, a small sphere of it in water absorbs with its most prominent peak at 0.88 eV, where its cross-section for each volume is 6.9 μm² per μm³ and ε is 2.1 + 9.4i for the polarisation that absorbs most. By 5 eV that cross-section has risen further, to 44. The sphere's plasmon needs ε₁ near −3.5 and a small ε₂.", "From 3.85 eV to 4.11 eV, ε₁ is negative for one polarisation and positive for another, and that is the widest of several such stretches. But to count as hyperbolic it has to be larger in size than ε₂ in both, and no such range is 0.05 eV wide. Within that stretch it comes nearest at 3.96 eV, where ε is 3.9 + 16i across c and −1.3 + 17i along c."]}, "run_times": {"this_property": ["r²SCAN single point with independent-particle optics (15 atoms, 196 k-points, 122 empty bands): 34 min on 16 vCPUs (AMD EPYC)."]}}